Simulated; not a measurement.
{"formula": "Hf2TiNi3PdAs4", "space_group": "Pm", "property": "plasma frequency and Fermi velocity", "method": {"name": "r²SCAN", "program": "The DFT code and BoltzTraP2 26.3.1", "known_error": "In our tests on 28 metals, its plasma frequencies missed the measured ones by 13% in the median and were mostly too high, most of all in the magnets Fe and FeSn, at 1.7 and 2.6 times the measured."}, "notes": ["BoltzTraP2 interpolated the bands from 819 irreducible k-points. The sums over the Fermi surface are at 300 K, without spin–orbit coupling. The plasma frequency is Drude's, unscreened. All electrons are taken to have one mean free path λ, which isn't calculated. Correlations that make electrons heavier are left out."], "caution": "Some of these results are doubtful; see the notes after them.", "structure": {"cell": {"a": 6.321, "b": 3.78, "c": 7.342, "beta": 90.73}, "sites": [["Hf", "1a", 0, 0, 0], ["Hf", "1b", 0.4424, 0.5, 0.4997], ["Ti", "1a", 0.504, 0, 0.8653], ["Ni", "1a", 0.1227, 0, 0.6289], ["Ni", "1b", 0.3236, 0.5, 0.1245], ["Ni", "1b", 0.8347, 0.5, 0.7386], ["Pd", "1a", 0.5986, 0, 0.2473], ["As", "1a", 0.1928, 0, 0.3137], ["As", "1a", 0.7445, 0, 0.5706], ["As", "1b", 0.217, 0.5, 0.8099], ["As", "1b", 0.7095, 0.5, 0.0446]], "relaxed_in": "r²SCAN", "starting_structure": "a calculated one from the Open Quantum Materials Database"}, "values": {"plasma_frequency_eV": 1.1, "rms_fermi_velocity_1e5_m_per_s": 2.3, "resistivity_times_mean_free_path_1e-16_ohm_m2": 104, "lowest_plasma_frequency_eV": 0.92, "highest_plasma_frequency_eV": 1.21, "resistivity_times_mean_free_path_along_best_axis_1e-16_ohm_m2": 85.2, "resistivity_times_mean_free_path_along_worst_axis_1e-16_ohm_m2": 146}, "ground_state": {"method": "r²SCAN", "program": "dft", "energy_above_hull_meV_per_atom": 26, "magnetic_order": "none"}, "notes_on_the_results": {"notes": ["The plasma frequency is 1.21 eV at 18° from [101], 1.16 along b and 0.92 at 9° from [10−1], with a root mean square of 1.10. On their own k-mesh, these sums have 0.14 states per eV and atom at the Fermi level.", "The resistivity times λ is 85.2 × 10⁻¹⁶ Ω m² at 16° from [101], 97.0 along b and 146 at 7° from [10−1], with a harmonic mean of 104.", "In this method it has few carriers, whose number rests on a slight overlap of the bands, so these figures are only rough."]}, "run_times": {"this_property": ["r²SCAN single point with band energies, 5 runs (11 atoms, 270 k-points): from 16 s (bands at 124 k-points) to 88 s (bands at 819 k-points) on 16 vCPUs, summing to 3.5 min.", "BoltzTraP2, band interpolation and Boltzmann transport, 3 runs (11 atoms, 4 bands): from 2 s (124 irreducible k-points) to 4 s (819 irreducible k-points) on 4 vCPUs (AMD EPYC), summing to 9 s.", "Together these used 57 vCPU-minutes."]}}